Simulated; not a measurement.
{"formula": "Ba2ScPd4Sn3", "space_group": "P-4m2", "property": "orbital make-up of the electronic states", "method": {"name": "r²SCAN, with Löwdin's projections of the states", "program": "our DFT code", "known_error": "In our tests on 61 crystals, our DFT code and VASP agreed within 0.05 eV on a centre and 1 point on a share nine times in ten, but another choice of orbitals often changes a share by 10 to 60% of itself, and typically moves a centre by 0.1 eV, or by 0.3 for an early metal's d and 0.7 for a metal's p."}, "notes": ["Our DFT code projects the states on free atoms' orbitals, made orthogonal by Löwdin's method, and our own script averages over energy, so counts and shares are approximate.", "A shell's centre is the mean energy of the middle 80% of its filled states, over all its element's atoms, and its marks are the means around their 10% and 90% points. Its count includes its share of the bonds, so a formally empty shell has one too.", "Energies are from the Fermi level, and states are counted down to −12 eV, or −17 for Ba 5p, Sc 3d, Sn 5s and Sn 5p. A shell may have gaps between its marks, so its centre is a mean and needn't be a level. Weight in a distant band can pull a mark far out, and the centre too.", "Densities of states are of both spins, and are converged to about 5%, except beside narrow peaks and in dips. Those at the Fermi level are averaged over about 0.1 eV, so beside a steep edge they take in its tail.", "The rest of the states lies in shells that aren't named, such as most elements' outer s, or in no orbital, as between the atoms. Most metals' empty p shells aren't projected on, so their neighbours' counts and shares take in part of that weight.", "The empty d shell of Ba is projected on for the shares, and not for the counts.", "The d shells of Ba and Sc are wide enough to take in part of the neighbours' states, so their weight in the filled states and at the Fermi level can be too high.", "These states are calculated without spin–orbit coupling, which would split Ba 5p and Sn 5p."], "values": {"filled_shells": {"Ba 5p": {"electrons_per_atom": 6.0, "centre_eV": -13.49, "lower_mark_eV": -13.6, "upper_mark_eV": -12.8}, "Sc 3d": {"electrons_per_atom": 1.7, "centre_eV": -1.98, "lower_mark_eV": -4.7, "upper_mark_eV": -0.2}, "Pd 4d": {"electrons_per_atom": 9.4, "centre_eV": -3.19, "lower_mark_eV": -4.1, "upper_mark_eV": -2.1}, "Sn 5s": {"electrons_per_atom": 1.5, "centre_eV": -7.44, "lower_mark_eV": -8.4, "upper_mark_eV": -2.5}, "Sn 5p": {"electrons_per_atom": 3.1, "centre_eV": -2.45, "lower_mark_eV": -4.5, "upper_mark_eV": -0.3}}, "states_at_the_fermi_level_per_eV_per_atom": 0.53, "mean_states_per_eV_per_atom_in_ranges_from_the_fermi_level": {"−1.5 to 0 eV": 0.53, "−0.3 to 0 eV": 0.62, "0 to 0.3 eV": 0.57, "0 to 1.5 eV": 0.55}, "shares_at_the_fermi_level_percent": {"Sn 5p": 37, "Ba 5d": 20, "Pd 4d": 16, "Sc 3d": 14, "Sn 5s": 2, "the rest": 11}, "states_at_the_fermi_level_per_eV_per_atom_of_its_element": {"Ba 5d": 0.53, "Sc 3d": 0.72, "Pd 4d": 0.22, "Sn 5s": 0.038, "Sn 5p": 0.64}}, "structure": {"cell": {"a": 4.661, "c": 11.213}, "sites": [["Ba", "2g", 0, 0.5, 0.2592], ["Sc", "1a", 0, 0, 0], ["Pd", "1c", 0.5, 0.5, 0.5], ["Pd", "1d", 0, 0, 0.5], ["Pd", "2g", 0, 0.5, 0.8661], ["Sn", "1b", 0.5, 0.5, 0], ["Sn", "2g", 0, 0.5, 0.6197]], "relaxed_in": "r²SCAN", "starting_structure": "a calculated one from the Alexandria database"}, "ground_state": {"method": "r²SCAN", "program": "our DFT code", "energy_above_hull_meV_per_atom": 84, "magnetic_order": "none"}, "notes_on_the_results": {"notes": ["Within 1.5 eV of the Fermi level the density of states, per eV and atom and averaged over about 0.1 eV, is highest (0.81) at −0.30 eV. It stays above half of that from −0.97 to +1.23 eV. Within 1.5 eV of the Fermi level it is lowest (0.27) at +1.35 eV."]}, "run_times": {"this_property": ["Our DFT code, r²SCAN single point with density of states, 2 runs (10 atoms, 256 k-points, 1,176-point k-mesh for the density of states): 35 to 47 s each on 16 vCPUs (AMD EPYC).", "Of these, the runs added for the analysis of the shells (methods run: r²SCAN) used 13 vCPU-minutes.", "Of these, the runs added for the analysis of the Fermi level (methods run: r²SCAN) used 9.3 vCPU-minutes.", "A calculation may also rest on runs that weren't added for it."]}}